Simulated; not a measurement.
{"formula": "Sb2Te3", "space_group": "R-3m", "property": "a dopant's or impurity's charge states, levels and formation energy", "of": {"defect": "Mn on Sb's site"}, "series": ["Guests on Sb's site in Sb2Te3 (R-3m)", "Mn on Sb's site in different crystals"], "results": {"r²SCAN+rVV10": {"method": {"name": "r²SCAN+rVV10 supercell at one k-point, searched from several starting structures in PBEsol, corrected for its size, and set against HSE06's band edges, with the energies of the states that are stable or nearly so from a larger supercell of 95 atoms at four k-points", "program": "VASP 6.6.1 for the supercells and the alignment of the band edges, and our DFT code for the host's permittivities, gap in HSE06 and competing phases, with our own scripts for the search, the relaxations and the size correction", "known_error": "As it's run here, against 45 measured levels of 3d metals on a site (19 in Si or Ge), this method was 0.21 eV off on average, or 17% of the gap (101% at worst), and mostly too high, where guessing mid-gap is 24% off. Any that it didn't find in the gap (8) count as at its edge. That missed our pass mark, since it often mistook the change from one guest to another. As it's run here, 30 levels of 3d metals were 0.19 eV from measured ones on average, or 22% of their mean depth, and mostly too high. Any that it didn't find in the gap (1) count as at its edge. For impurities of all sorts it missed our pass mark in Ge, since it lacked over a fifth of the levels and it often mistook the change from one guest to another: 29 levels were 24% of the gap off on average, and mostly too high. The tests of the method as it's run here weren't blind: the calculation, and our rules for which values count, were refined after results on those cases had been seen, though nothing was fitted to them. With earlier builds and no larger supercell, a blind test passed our mark on 28 levels of Ti to Cu, nearly all in tetrahedral semiconductors, whose depths were 0.18 eV from measured ones on average (21% of the mean depth), though both in gaps of over 3.5 eV were 0.8 eV too high. Formation energies were checked only for 8 interstitial 3d metals in Si, and were 0.43 eV (16%) from measured ones on average, and mostly too low.", "formation_energies": "They are VASP's, all shifted by under 0.01 eV, which is our DFT code's difference from it on single points at a charge of −1, each with its own elements. That is because VASP's PAW files here are lighter."}, "values": {"host_band_gap_in_HSE06_eV": 0.43, "stable_charges": [0, -1], "further_charges_may_be_stable": true, "transition_levels": [{"charges": "0/-1", "above_valence_band_eV": null, "below_conduction_band_eV": null}], "formation_energy_with_fermi_level_at_valence_band_top_eV": {"0": null, "-1": 0.15}, "formation_energy_with_fermi_level_in_mid_gap_eV": -0.07, "growth_for_these_energies": {"favours_the_defect": "most", "chemical_potentials_from_elements_at_0_K_eV": {"Mn": -1.18, "Sb": -0.21}, "in_equilibrium_with": ["solid MnTe₂ from the Materials Project", "solid MnTe from our own calculations"]}, "unpaired_electrons": {"-1": 5}}, "bader_charges": {"method": "Bader's partition of r²SCAN+rVV10's density in our DFT code, on VASP's structures and spins, in units of e. They are usually much smaller than formal charges.", "by_the_cell's_charge": {"−1": {"guest": 0.98, "atom_that_it_replaces": 0.59, "nearest_neighbours": [{"element": "Te", "count": 6, "mean_charge": -0.54, "in_the_perfect_crystal": -0.42}]}}}, "second_code": {"method": "Our DFT code repeated the stable states in r²SCAN+rVV10 as single points on VASP's structures and spins, with its own PAW files and its own energies of the elements. It then searched each for a lower electronic state, with the spin free and the atoms held. The structures, the band edges, any change in a larger supercell and any hydrogen-like estimate are taken from the first calculation, so those aren't checked.", "formation_energy_from_the_elements_in_mid_gap": {"VASP_eV": -1.04, "dft_eV": -1.04, "difference_as_percent": 0.4}, "search_by_charge": {"−1": "It found no state more than 0.05 eV lower."}}}, "HSE06": {"method": {"name": "HSE06 supercell at one k-point, with the atoms relaxed from where r²SCAN+rVV10 left them after a search in PBEsol, and corrected for its size, with r²SCAN+rVV10's changes of energy in a larger supercell of 95 atoms at four k-points", "program": "Our DFT code, after the semilocal runs in VASP 6.6.1, with our own scripts for the search, the relaxations and the size correction", "known_error": "As it's run here, against 45 measured levels of 3d metals on a site (19 in Si or Ge), this method was 0.18 eV off on average, or 16% of the gap (101% at worst), where guessing mid-gap is 24% off. Any that it didn't find in the gap (7) count as at its edge. That missed our pass mark, since it often mistook the change from one guest to another. As it's run here, 30 levels of 3d metals were 0.18 eV from measured ones on average, or 21% of their mean depth. Any that it didn't find in the gap (5) count as at its edge. For impurities of all sorts it missed our pass mark in Ge, since it lacked over a fifth of the levels and it often mistook the change from one guest to another: 30 levels were 24% of the gap off on average, and mostly too high. The tests of the method as it's run here weren't blind: the calculation, and our rules for which values count, were refined after results on those cases had been seen, though nothing was fitted to them."}, "values": {"host_band_gap_eV": 0.47, "stable_charges": [0, -1], "further_charges_may_be_stable": true, "transition_levels": [{"charges": "0/-1", "above_valence_band_eV": null, "below_conduction_band_eV": null}]}}, "DD-RSH-CAM": {"method": {"name": "DD-RSH-CAM supercell at one k-point, with the atoms relaxed from where r²SCAN+rVV10 left them after a search in PBEsol, and corrected for its size, with r²SCAN+rVV10's changes of energy in a larger supercell of 95 atoms at four k-points", "program": "Our DFT code, after the semilocal runs in VASP 6.6.1, with our own scripts for the search, the relaxations and the size correction", "known_error": "As it's run here, against 42 measured levels of 3d metals on a site (19 in Si or Ge), this method was 0.23 eV off on average, or 19% of the gap (89% at worst), where guessing mid-gap is 24% off. Any that it didn't find in the gap (7) count as at its edge. That missed our pass mark, since it often mistook the change from one guest to another. It gave no value for 3 more. As it's run here, 27 levels of 3d metals were 0.44 eV from measured ones on average, or 51% of their mean depth. We count that as a miss. Any that it didn't find in the gap (7) count as at its edge. It gave no value for 3 more, which may be the harder ones. For impurities of all sorts it missed our pass mark in Ge, since it lacked over a fifth of the levels and it often mistook the change from one guest to another: 30 levels were 23% of the gap off on average, and mostly too high. The tests of the method as it's run here weren't blind: the calculation, and our rules for which values count, were refined after results on those cases had been seen, though nothing was fitted to them."}, "values": {"host_band_gap_eV": 0.28, "stable_charges": [0, -1], "further_charges_may_be_stable": true, "transition_levels": [{"charges": "0/-1", "above_valence_band_eV": null, "below_conduction_band_eV": null}]}}}, "agreement": "The functionals r²SCAN+rVV10, HSE06 and DD-RSH-CAM agree that this defect can turn negative (an acceptor level), and that it is stable at a charge of 0 and −1. A level counts here however deep it is, and needn't dope the crystal. Further charges may be stable in each. No level has a value in two of them. Levels that aren't settled in r²SCAN+rVV10, HSE06 and DD-RSH-CAM are left out of this comparison, and may differ more. These results aren't independent: the hybrids start from r²SCAN+rVV10's structures and spins, or from each other's, and try no other charge, and r²SCAN+rVV10 takes HSE06's band edges.", "formation_energy_from_the_elements_in_mid_gap": {"about": "The guest comes from its element at 0 K, and any atom that it replaces returns to its own, so no compound limits their chemical potentials. The Fermi level is in the middle of HSE06's gap, and each method has its own lowest charge there. The elements have r²SCAN's structures and magnetic orders in each method, but for weak moments and moves worth under 0.05 eV, and any change that r²SCAN found in a larger supercell is added in each. Unless it's noted otherwise, the r²SCAN and rev-vdW-DF2 values are VASP's, shifted by our DFT code's difference from it on single points in r²SCAN. The HSE06 value comes from the same code and supercells as its levels, with no dispersion forces. The rev-vdW-DF2 value comes from single points in VASP on r²SCAN's structures and spins, at each charge within 0.5 eV of the lowest in r²SCAN. HSE06's and rev-vdW-DF2's formation energies haven't been checked against measurements.", "r²SCAN+rVV10": {"program": "VASP, shifted towards our DFT code", "charge": -1, "energy_eV": -1.04}, "HSE06": {"no_value": "It isn't settled in this method."}, "rev-vdW-DF2": {"program": "VASP, shifted towards our DFT code", "charge": -1, "energy_eV": -0.16}, "agreement": {"on_the_sign": "they agree", "spread_eV": 0.88, "spread_as_percent_of_the_mean_size": 147}}, "explaining_quantities": {"about": "These are for the first supercell, and the charges that came out stable, except those whose energy is only an estimate. Each functional relaxes from the last one's structure, and stops once it's predicted to gain under 8 meV more (16 in r²SCAN, after its first step), so distances may be a few hundredths of an Å off its own minimum, or still the last one's. One k-point can split bonds that should be equal, by as much as 6% for a soft centre in a narrow gap, and so a splitting of that size doesn't show a real distortion. A guest's move off its site may be false too. Orbitals are Kohn–Sham ones at the supercell's one k-point, which misses the band edges, and count from that functional's own valence-band top with no correction for the cell's charge, so they aren't transition levels. The nearest atoms needn't all be bonded.", "host_band_edges_on_r²SCAN+rVV10's_structure_with_the_mean_potentials_aligned": {"r²SCAN+rVV10": {"valence_band_top_eV": 0.0, "conduction_band_bottom_eV": 0.26}, "HSE06": {"valence_band_top_eV": -0.16, "conduction_band_bottom_eV": 0.27}}, "host_static_permittivity_in_r²SCAN_principal_values": [32.1, 232.4, 232.4], "r²SCAN+rVV10": {"moments_and_shares": "within VASP's atomic spheres", "nearest_atoms_of_the_replaced_atom_Å": {"Te": [2.98, 3.01, 3.02, 3.16, 3.17, 3.17]}, "by_charge": {"-1": {"nearest_atoms_Å": {"Te": [2.88, 2.88, 2.9, 2.99, 2.99, 3.0]}, "guest_off_its_site_Å": 0.14, "largest_move_of_a_host_atom_Å": 0.25, "the_cell's_moment_μB": 5, "moment_on_the_guest_μB": 4.34, "highest_filled_orbital": {"eV": -0.27, "percent_on_the_guest": 3}, "lowest_empty_orbital": {"eV": 0.4, "percent_on_the_guest": 1}}}}, "HSE06": {"moments_and_shares": "Hirshfeld's and Voronoi's, in our DFT code", "nearest_atoms_of_the_replaced_atom_Å": {"Te": [2.97, 3.0, 3.0, 3.15, 3.16, 3.16]}, "by_charge": {"-1": {"is_settled": false, "nearest_atoms_Å": {"Te": [2.91, 2.91, 2.92, 3.01, 3.02, 3.02]}, "guest_off_its_site_Å": 0.12, "largest_move_of_a_host_atom_Å": 0.18, "the_cell's_moment_μB": 5, "moment_on_the_guest_μB": 4.58, "highest_filled_orbital": {"eV": -0.28, "percent_on_the_guest": 1}, "lowest_empty_orbital": {"eV": 0.67, "percent_on_the_guest": 1}}}}, "DD-RSH-CAM": {"moments_and_shares": "Hirshfeld's and Voronoi's, in our DFT code", "nearest_atoms_of_the_replaced_atom_Å": {"Te": [2.98, 3.01, 3.01, 3.16, 3.17, 3.17]}, "by_charge": {"-1": {"is_settled": false, "nearest_atoms_Å": {"Te": [2.94, 2.94, 2.95, 3.04, 3.05, 3.05]}, "guest_off_its_site_Å": 0.13, "largest_move_of_a_host_atom_Å": 0.17, "the_cell's_moment_μB": 5, "moment_on_the_guest_μB": 4.72, "highest_filled_orbital": {"eV": -0.3, "percent_on_the_guest": 1}, "lowest_empty_orbital": {"eV": 0.48, "percent_on_the_guest": 1}}}}}, "structure": {"host": {"relaxed_in": "r²SCAN+rVV10", "relaxed_by": "our DFT code", "cell": {"a": 4.286, "c": 30.922}, "sites": [["Sb", "6c", 0, 0, 0.3973], ["Te", "3a", 0, 0, 0], ["Te", "6c", 0, 0, 0.2145]], "starting_structure": "a measured one from the Crystallography Open Database"}, "defect_in_r²SCAN+rVV10": {"supercell_vectors_Å": [[10.716, -3.712, 0.0], [-4.286, 2.475, -10.307], [0.0, 14.849, 0.0]], "the_16_nearest_atoms_from_the_guest_by_charge_Å": {"-1": [["Te", -0.01, 2.33, 1.68], ["Te", 2.03, -1.15, 1.69], ["Te", -2.04, -1.16, 1.69], ["Te", 0.03, -2.36, -1.83], ["Te", -2.05, 1.22, -1.8], ["Te", 2.08, 1.22, -1.79], ["Sb", -2.1, -3.65, 0.11], ["Sb", -4.22, 0.01, 0.11], ["Sb", 2.16, -3.66, 0.11], ["Sb", 4.26, 0.01, 0.16], ["Sb", -2.11, 3.7, 0.16], ["Sb", 2.13, 3.7, 0.16], ["Sb", 0.03, 2.51, -3.83], ["Sb", -2.12, -1.2, -3.88], ["Sb", 2.19, -1.2, -3.85], ["Te", 0.0, -4.89, 1.84]]}}}, "notes": {"on all the methods": ["Charges from +4 to −2 were calculated, in a supercell of 50 atoms whose images lie 11.3 Å apart. There, at one mean-value k-point, away from Γ, VASP relaxed 53 defect structures with PBEsol, and then, with r²SCAN+rVV10, the best at each charge that the defect held. A relaxation stops, often at its first step in the second functional, once it is predicted to gain under 4 meV more in the first or 8 meV in the second (16 after its first step), and that gain is counted. One that runs out of steps may have up to 50 meV left. The size correction (after Kumagai and Oba) uses a static permittivity of 32 to over 200 by axis. Across a direct gap of only 0.29 eV that permittivity may be too large, and so the correction too small. It may also be unconverged. Of the structures in PBEsol, 4 began from random distortions, at a charge of −1. Where PBEsol left other forms near the best there, the lowest few were relaxed in r²SCAN+rVV10 too. That stage found no clearly lower state that is counted.", "Only the nearest neighbours are listed, so longer bonds may be left out.", "Every value leaves out spin–orbit coupling, which in r²SCAN+rVV10 narrows the host's gap by 0.16 eV (59%).", "The host was relaxed with its symmetry kept. On a coarser k-mesh that both codes took, VASP's gap with the supercell's PAW files differs from our DFT code's in HSE06 by −0.080 eV (−18.4%), and in DD-RSH-CAM by −0.078 eV (−27.9%). The conduction-band bottom is set by our DFT code's gap, so depths below it from VASP's cells would change by as much against VASP's own.", "DD-RSH-CAM's share of exact exchange comes from the electronic permittivity in r²SCAN, and wasn't made self-consistent. Fitted to the screening in the random-phase approximation on r²SCAN's bands, its inverse range is 1.18 Å⁻¹.", "Spin–orbit coupling closes the host's gap in r²SCAN, or nearly does, and may invert its bands, so that gap's change may understate how far the edges move.", "The search can still miss a lower structure. In 91 settled defects of a random sample, twelve further random starting structures at each charge that they held lowered the least energy at some Fermi level by over 0.1 eV in 11, in r²SCAN's first supercell. The median of those falls was 0.4 eV (17% of the gap), and the largest 1.9 eV. Counting unstable charges too, 27 of 424 states fell by over 0.1 eV. This record's values include no such further random structures.", "To scale any error here, 0.1 eV is 23% of this crystal's gap in HSE06. The tests and other runs of ours that the methods' notes cite mostly used earlier builds of the programs."], "on r²SCAN+rVV10": ["Aligned by the mean electrostatic potential, HSE06's valence-band top lies 0.16 eV below r²SCAN+rVV10's, and its conduction-band bottom 0.02 eV above r²SCAN+rVV10's, whose gap is 0.26 eV with the supercell's settings. Unless it is said below, a deep level stays put while those edges move, so its depth changes by that edge's shift.", "With r²SCAN+rVV10, VASP also relaxed the states that are stable or nearly so in a larger supercell, of 95 atoms whose images lie 14.9 Å apart, and corrected them likewise. That changed their energies by +0.03 eV at −1. In that cell they and the perfect crystal were last relaxed with four k-points in place of one, which by itself changed their energies by up to 0.11 eV. The results include those changes, while the structures are the first cell's. Any other charge takes the change of the nearest one that was repeated. Counting from the valence-band top, the first cell alone gave (0/−1) not settled.", "The level (0/−1) isn't given: a further hole may well be held like the one before it, but this method can't show how deeply. It isn't known whether the defect can turn positive.", "At a charge of −1, with five unpaired electrons and 96% of the atoms' spin on one Mn, it has 6 Te at 2.88 to 3.00 Å, where Sb had 6 Te at 3.00 to 3.17 Å.", "Where Mn has a partly filled d or f shell, its levels are less sure, since r²SCAN misplaces such a shell.", "These further numbers aren't settled. A state at a charge of 0 isn't counted, since some of the charge is in a band. If it is counted, then by r²SCAN+rVV10's own states, at +4, +2, +1, 0, −1 and −2, (0/−1) lies 0.25 eV inside the valence band. A carrier in a wide orbital is counted from its band edge there, and moves with it from r²SCAN to HSE06. The energy of so spread a hole depends on the cell. At its one k-point, the perfect crystal's highest filled level lies 0.30 eV below the valence-band top.", "These numbers aren't settled, and are only for information. With the Fermi level at the valence-band top, the formation energy came out at 0.15 eV or less at a charge of 0. A bound isn't a run's energy, but that of the next charge with a weakly bound carrier added.", "No formation energy is given at a charge of +4, +2 or −2, where the spin that lay lowest in PBEsol had some of its charge in a band, so that the one that was kept may be an excited state.", "With the Fermi level less than 0.28 eV below the conduction-band bottom its energy is below zero, so it would form until it had pushed the Fermi level back.", "The chemical potentials rest on energies at 0 K in r²SCAN+rVV10, by our DFT code, of the elements, the host and any competing phases, each relaxed within its symmetry and searched for lower magnetic states in small cells. Those phases were picked from lists of known and predicted crystals by earlier calculations and learned potentials' estimates, so one may have been missed. Unmeasured cells that seem to be only the host with a little of the guest weren't counted."], "on HSE06": ["Our DFT code then relaxed the perfect cell and eight of the defect's structures in HSE06, on the same lattice but without dispersion forces. The perfect cell's atoms moved by up to 0.03 Å, which gained 0.04 eV, and the defect's structures were given the same moves beforehand. The valence-band top and the gap of 0.47 eV are HSE06's by our DFT code for the crystal's own cell, whose atoms were relaxed likewise, but on a k-mesh and with its symmetry kept. That widened the gap by 0.04 eV.", "At each structure's end our DFT code searched for a lower electronic state, with the net spin free. The atoms were held in that search, so it can miss a state that is lower only once they have moved. At a charge of −2 it found a state 2.63 eV lower, with a net moment of 6.0 μB, which isn't counted, since a carrier is in a band or a wide orbital there, which gains too much by exchange with itself in so small a cell.", "With r²SCAN+rVV10, VASP also relaxed the states that are stable or nearly so in a larger supercell, of 95 atoms whose images lie 14.9 Å apart, and corrected them likewise. That changed their energies by +0.03 eV at −1. In that cell they and the perfect crystal were last relaxed with four k-points in place of one, which by itself changed their energies by up to 0.11 eV. HSE06 wasn't run in that cell, and its energies at those charges are given the same changes. Any other charge takes the change of the nearest one that was repeated.", "As the Fermi level rises through the gap, the defect's charge goes from 0 to −1. (0/−1) isn't settled: at a charge of 0, a further hole may well be held like the one before it, but this method can't show by how much. It isn't known whether the defect can turn positive.", "Counting from the valence-band top, the study from r²SCAN+rVV10's energies, in HSE06's gap of 0.43 eV on r²SCAN's structure, has (0/−1) not settled.", "At a charge of −1, with five unpaired electrons and 92% of the atoms' spin on one Mn, it has 6 Te at 2.91 to 3.02 Å, where Sb had 6 Te at 2.99 to 3.16 Å.", "In HSE06 some of the charge is in a band at a charge of +4, +2 and 0, so those are left out.", "The defect's own relaxation in HSE06 gained 0.03 eV at −1 and 0.07 eV at −2.", "Where Mn has a partly filled d or f shell, its levels are less sure, since its starting structures and spins come from semilocal functionals, and a hybrid too can misplace such a shell.", "These further numbers aren't settled. A state at a charge of 0 isn't counted, since some of the charge is in a band. If it is counted, then by HSE06's own states, at +4, +2, 0, −1 and −2, (0/−1) lies 0.18 eV inside the valence band. The energy of so spread a hole depends on the cell. At its one k-point, the perfect crystal's highest filled level lies 0.29 eV below the valence-band top, and the hole gains up to 0.08 eV by exchange with itself."], "on DD-RSH-CAM": ["Our DFT code then relaxed the perfect cell and eight of the defect's structures in DD-RSH-CAM, on the same lattice but without dispersion forces. The perfect cell's atoms moved by up to 0.01 Å, which gained 0.00 eV, and the defect's structures were given the same moves beforehand. The valence-band top and the gap of 0.28 eV are DD-RSH-CAM's by our DFT code for the crystal's own cell, whose atoms were relaxed likewise, but on a k-mesh and with its symmetry kept. That hardly changed the gap. DD-RSH-CAM's share of exact exchange falls from 100% at short range to 3% at long range, which is the inverse of the crystal's electronic permittivity, and is half way between at 0.4 Å.", "At each structure's end our DFT code searched for a lower electronic state, with the net spin free. The atoms were held in that search, so it can miss a state that is lower only once they have moved. At a charge of −2 it found a state 5.06 eV lower, with a net moment of 6.0 μB, which isn't counted, since a carrier is in a band or a wide orbital there, which gains too much by exchange with itself in so small a cell.", "With r²SCAN+rVV10, VASP also relaxed the states that are stable or nearly so in a larger supercell, of 95 atoms whose images lie 14.9 Å apart, and corrected them likewise. That changed their energies by +0.03 eV at −1. In that cell they and the perfect crystal were last relaxed with four k-points in place of one, which by itself changed their energies by up to 0.11 eV. DD-RSH-CAM wasn't run in that cell, and its energies at those charges are given the same changes. Any other charge takes the change of the nearest one that was repeated.", "As the Fermi level rises through the gap, the defect's charge goes from 0 to −1. (0/−1) isn't settled: at a charge of 0, a further hole may well be held like the one before it, but this method can't show by how much. It isn't known whether the defect can turn positive.", "Counting from the valence-band top, the study from r²SCAN+rVV10's energies, in HSE06's gap of 0.4 eV, has (0/−1) not settled.", "At a charge of −1, with five unpaired electrons and 94% of the atoms' spin on one Mn, it has 6 Te at 2.94 to 3.05 Å, where Sb had 6 Te at 2.99 to 3.17 Å.", "In DD-RSH-CAM some of the charge is in a band at a charge of +4, +2 and 0, so those are left out.", "The defect's own relaxation in DD-RSH-CAM gained 0.05 eV at −1 and 0.35 eV at −2.", "Where Mn has a partly filled d or f shell, its levels are less sure, since its starting structures and spins come from semilocal functionals, and a hybrid too can misplace such a shell.", "These further numbers aren't settled. A state at a charge of 0 isn't counted, since some of the charge is in a band. If it is counted, then by DD-RSH-CAM's own states, at +4, +2, 0, −1 and −2, (0/−1) lies 0.23 eV inside the valence band. The energy of so spread a hole depends on the cell. At its one k-point, the perfect crystal's highest filled level lies 0.30 eV below the valence-band top, and the hole gains up to 0.05 eV by exchange with itself."]}, "run_times": ["HSE06 single point, with a search for lower states, in our DFT code (50 atoms): 352 s on 8 vCPUs (AMD EPYC).", "HSE06 relaxation, with a search for lower states, in our DFT code, 9 runs (50 atoms): 427 to 4,830 s each on 8 vCPUs (Intel Xeon).", "HSE06 band edges of the host in our DFT code, 2 runs (5 atoms): 14 to 17 s each on 16 vCPUs (AMD EPYC, Intel Xeon).", "HSE06 relaxation of the host's own cell in our DFT code (5 atoms): 22 s on 8 vCPUs (Intel Xeon).", "DD-RSH-CAM single point, with a search for lower states, in our DFT code (50 atoms): 689 s on 8 vCPUs (Intel Xeon).", "DD-RSH-CAM relaxation, with a search for lower states, in our DFT code, 9 runs (50 atoms): 562 to 7,237 s each on 8 vCPUs (Intel Xeon).", "DD-RSH-CAM band edges of the host in our DFT code, 2 runs (5 atoms): 16 to 19 s each on 16 vCPUs (AMD EPYC, Intel Xeon).", "DD-RSH-CAM relaxation of the host's own cell in our DFT code (5 atoms): 43 s on 8 vCPUs (Intel Xeon).", "HSE06 single point of a reference in our DFT code, 2 runs (2 to 29 atoms): 64 to 716 s each on 8 vCPUs (AMD EPYC, Intel Xeon).", "r²SCAN+rVV10 single point, with a search for lower states, in our DFT code, 2 runs (50 atoms): 139 to 340 s each on 8 vCPUs (Intel Xeon).", "r²SCAN+rVV10 single point of a reference in our DFT code, 2 runs (2 to 29 atoms): 8 to 79 s each on 8 vCPUs (AMD EPYC, Intel Xeon)."]}